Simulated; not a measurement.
{"material": "amorphous Si₀.₈Hf₀.₂O₁.₇₁N₀.₁₉ on GaN", "family": "amorphous insulators on GaN and silicon carbide", "design": {"channel": "GaN", "host": "Si", "guest": "Hf", "share": 0.2, "nitrogen": 0.1}, "what": "one periodic stack of amorphous Si₀.₈Hf₀.₂O₁.₇₁N₀.₁₉ and GaN(0001), with two interfaces", "formula": "Ga120Hf8H18N128O77Si32", "method": "Quenched from the melt with the learned potential PET-MAD, and partly relaxed in r²SCAN with the channel's inner planes held. The barriers use this stack's line-up, HSE06 edges for the channel, and dielectric-dependent PBE0 edges for the vibrating glass. The channel is two mirrored halves, whose backs are capped with hydrogen and face each other across a gap.", "check_against_measurements": {"summary": "Barriers for holes were compared with 18 photoemission values from three groups, mostly of simple oxides on GaN. A change of insulator within one group's values was 0.63 eV off, against 1.03 eV for predicting no change, but among the metal oxides alone it was hardly better than predicting no change. Barriers for electrons failed the same check (1.6 eV off, no better than no change), and oxynitrides, the interface's own dipole and the other properties are unchecked.", "properties": {"barrier for holes": {"bar": "missed, with an error in a change of 0.63 eV, where 0.5 was allowed and predicting no change gives 1.03", "least_change_taken_as_resolved": "0.65 eV"}}, "failed": {"barrier for electrons": "an error in a change of 1.63 eV, against a bar of 0.50 and 1.60 for predicting no change"}}, "known_limit": "Against 12 measured cases on GaN and SiC, ten of this method's conduction edges were within about 0.8 eV, as often high as low. MgO's was about 3 eV too low, and that of an oxide of Al and Ti 1.5 eV too high. So a change in the barrier for electrons between insulators was no better than predicting none.", "caveats": ["By our own rule, a cell is partly crystallised if its cations' strongest Bragg peak is over half a perfect crystal's. Glassy ones have 0.15 to 0.4 of it, and some lie between.", "The hybrid's gaps of these glasses can miss those of real films by about 2 eV either way. Silica's is 9.9 eV against a measured 8.9 (Afanas'ev and Stesmans, 2000), and MgO's barriers on GaN are 2.3 eV for holes and 0.1 for electrons, against a measured 1.2 and 2.8 (Supardan and colleagues, 2019)."], "against_photoemission": "This very pair wasn't compared. In the check's SiO₂ on GaN, the barrier for holes is within 0.1 eV of the median of 2 series of measurements (whose values span 1.2 eV). Nitrogen moves the valence edge, and this design may miss by another amount.", "quench_ps": 13.8, "partly_crystallised": false, "strongest_bragg_peak_of_the_cations": 0.167, "barriers_ev": {"electrons": 3.206, "holes": 1.2}, "r2scan_gap_at_one_k_point_ev": 2.111, "largest_force_left_ev_angstrom": 0.059, "structure_from_learned_potential": {"lattice_angstrom": [[9.567, 5.524, 0.0], [-9.567, 5.524, 0.0], [0.0, 0.0, 45.788]], "sites_fractional": [["Ga", 0.0052, 0.5025, 0.6114], ["Ga", 0.1715, 0.8339, 0.6119], ["Ga", 0.0088, 0.0013, 0.6094], ["Ga", 0.1723, 0.3413, 0.6125], ["Ga", 0.3451, 0.6734, 0.6126], ["Ga", 0.3348, 0.164, 0.6122], ["Ga", 0.5101, 0.4942, 0.6082], ["Ga", 0.6835, 0.8368, 0.6131], ["Ga", 0.5101, 0.9987, 0.6128], ["Ga", 0.6658, 0.3379, 0.6114], ["Ga", 0.8423, 0.6678, 0.6157], ["Ga", 0.8417, 0.1651, 0.6137], ["N", 0.1731, 0.6678, 0.5983], ["N", 0.3435, 0.9996, 0.5989], ["N", 0.172, 0.1736, 0.5984], ["N", 0.3454, 0.5048, 0.5988], ["N", 0.514, 0.8354, 0.5988], ["N", 0.4954, 0.3247, 0.5959], ["N", 0.6746, 0.6639, 0.5997], ["N", 0.8428, 0.003, 0.5968], ["N", 0.6729, 0.1703, 0.6003], ["N", 0.8386, 0.501, 0.5988], ["N", 0.0035, 0.8323, 0.5978], ["N", 0.0017, 0.3344, 0.5986], ["Ga", 0.1672, 0.6669, 0.5558], ["Ga", 0.335, 1.0, 0.5561], ["Ga", 0.1675, 0.1681, 0.5558], ["Ga", 0.3343, 0.5006, 0.5558], ["Ga", 0.5019, 0.8336, 0.5561], ["Ga", 0.4989, 0.3314, 0.5543], ["Ga", 0.669, 0.6675, 0.5562], ["Ga", 0.8343, 0.0007, 0.5553], ["Ga", 0.6677, 0.167, 0.5567], ["Ga", 0.8344, 0.5008, 0.5562], ["Ga", 0.9997, 0.8324, 0.5557], ["Ga", 0.9994, 0.3329, 0.5561], ["N", 0.0, 0.5, 0.5421], ["N", 0.1667, 0.8333, 0.5421], ["N", 0.0, 0.0, 0.5421], ["N", 0.1667, 0.3333, 0.5421], ["N", 0.3333, 0.6667, 0.5421], ["N", 0.3333, 0.1667, 0.5421], ["N", 0.5, 0.5, 0.5421], ["N", 0.6667, 0.8333, 0.5421], ["N", 0.5, 0.0, 0.5421], ["N", 0.6667, 0.3333, 0.5421], ["N", 0.8333, 0.6667, 0.5421], ["N", 0.8333, 0.1667, 0.5421], ["Ga", 0.0, 0.5, 0.4993], ["Ga", 0.1667, 0.8333, 0.4993], ["Ga", 0.0, 0.0, 0.4993], ["Ga", 0.1667, 0.3333, 0.4993], ["Ga", 0.3333, 0.6667, 0.4993], ["Ga", 0.3333, 0.1667, 0.4993], ["Ga", 0.5, 0.5, 0.4993], ["Ga", 0.6667, 0.8333, 0.4993], ["Ga", 0.5, 0.0, 0.4993], ["Ga", 0.6667, 0.3333, 0.4993], ["Ga", 0.8333, 0.6667, 0.4993], ["Ga", 0.8333, 0.1667, 0.4993], ["N", 0.1667, 0.6667, 0.4853], ["N", 0.3333, 1.0, 0.4853], ["N", 0.1667, 0.1667, 0.4853], ["N", 0.3333, 0.5, 0.4853], ["N", 0.5, 0.8333, 0.4853], ["N", 0.5, 0.3333, 0.4853], ["N", 0.6667, 0.6667, 0.4853], ["N", 0.8333, 1.0, 0.4853], ["N", 0.6667, 0.1667, 0.4853], ["N", 0.8333, 0.5, 0.4853], ["N", 0.0, 0.8333, 0.4853], ["N", 1.0, 0.3333, 0.4853], ["Ga", 0.1667, 0.6667, 0.4426], ["Ga", 0.3333, 1.0, 0.4426], ["Ga", 0.1667, 0.1667, 0.4426], ["Ga", 0.3333, 0.5, 0.4426], ["Ga", 0.5, 0.8333, 0.4426], ["Ga", 0.5, 0.3333, 0.4426], ["Ga", 0.6667, 0.6667, 0.4426], ["Ga", 0.8333, 1.0, 0.4426], ["Ga", 0.6667, 0.1667, 0.4426], ["Ga", 0.8333, 0.5, 0.4426], ["Ga", 0.0, 0.8333, 0.4426], ["Ga", 1.0, 0.3333, 0.4426], ["N", 0.0, 0.5, 0.4286], ["N", 0.1667, 0.8333, 0.4286], ["N", 0.0, 0.0, 0.4286], ["N", 0.1667, 0.3333, 0.4286], ["N", 0.3333, 0.6667, 0.4286], ["N", 0.3333, 0.1667, 0.4286], ["N", 0.5, 0.5, 0.4286], ["N", 0.6667, 0.8333, 0.4286], ["N", 0.5, 0.0, 0.4286], ["N", 0.6667, 0.3333, 0.4286], ["N", 0.8333, 0.6667, 0.4286], ["N", 0.8333, 0.1667, 0.4286], ["Ga", 0.0, 0.5, 0.3859], ["Ga", 0.1667, 0.8333, 0.3859], ["Ga", 0.0, 0.0, 0.3859], ["Ga", 0.1667, 0.3333, 0.3859], ["Ga", 0.3333, 0.6667, 0.3859], ["Ga", 0.3333, 0.1667, 0.3859], ["Ga", 0.5, 0.5, 0.3859], ["Ga", 0.6667, 0.8333, 0.3859], ["Ga", 0.5, 0.0, 0.3859], ["Ga", 0.6667, 0.3333, 0.3859], ["Ga", 0.8333, 0.6667, 0.3859], ["Ga", 0.8333, 0.1667, 0.3859], ["N", 0.1667, 0.6667, 0.3719], ["N", 0.3333, 1.0, 0.3719], ["N", 0.1667, 0.1667, 0.3719], ["N", 0.3333, 0.5, 0.3719], ["N", 0.5, 0.8333, 0.3719], ["N", 0.5, 0.3333, 0.3719], ["N", 0.6667, 0.6667, 0.3719], ["N", 0.8333, 1.0, 0.3719], ["N", 0.6667, 0.1667, 0.3719], ["N", 0.8333, 0.5, 0.3719], ["N", 0.0, 0.8333, 0.3719], ["N", 1.0, 0.3333, 0.3719], ["H", 0.3333, 1.0, 0.3496], ["H", 0.1667, 0.1667, 0.3496], ["H", 0.3333, 0.5, 0.3496], ["H", 0.5, 0.8333, 0.3496], ["H", 0.6667, 0.6667, 0.3496], ["H", 0.6667, 0.1667, 0.3496], ["H", 0.8333, 0.5, 0.3496], ["H", 0.0, 0.8333, 0.3496], ["H", 1.0, 0.3333, 0.3496], ["Ga", 0.992, 0.4916, 0.9993], ["Ga", 0.1601, 0.8291, 0.9995], ["Ga", 0.992, 0.9995, 0.004], ["Ga", 0.1832, 0.3377, 0.9959], ["Ga", 0.3179, 0.645, 0.9998], ["Ga", 0.3271, 0.1735, 0.9989], ["Ga", 0.499, 0.4925, 0.0018], ["Ga", 0.6535, 0.826, 0.9985], ["Ga", 0.4932, 0.9943, 0.0009], ["Ga", 0.6656, 0.3256, 0.0005], ["Ga", 0.8271, 0.665, 0.9998], ["Ga", 0.8251, 0.1591, 0.0018], ["N", 0.1604, 0.662, 0.0129], ["N", 0.326, 0.0009, 0.0119], ["N", 0.1584, 0.1634, 0.0151], ["N", 0.3378, 0.4961, 0.0157], ["N", 0.4842, 0.8221, 0.0131], ["N", 0.5009, 0.3278, 0.0146], ["N", 0.6629, 0.6636, 0.0142], ["N", 0.8207, 0.9891, 0.0152], ["N", 0.661, 0.1586, 0.0157], ["N", 0.8293, 0.4992, 0.013], ["N", 0.9937, 0.8302, 0.0139], ["N", 0.0004, 0.3263, 0.0124], ["Ga", 0.1663, 0.6661, 0.0562], ["Ga", 0.3324, 0.0009, 0.0558], ["Ga", 0.1665, 0.1678, 0.057], ["Ga", 0.3335, 0.4992, 0.0574], ["Ga", 0.4981, 0.8316, 0.0561], ["Ga", 0.5003, 0.3324, 0.0569], ["Ga", 0.6664, 0.6668, 0.0566], ["Ga", 0.831, 0.9983, 0.0573], ["Ga", 0.6662, 0.1658, 0.0574], ["Ga", 0.8331, 0.5001, 0.0562], ["Ga", 0.9991, 0.8325, 0.0568], ["Ga", 0.0013, 0.3321, 0.0555], ["N", 0.0, 0.5, 0.0707], ["N", 0.1667, 0.8333, 0.0707], ["N", 0.0, 0.0, 0.0707], ["N", 0.1667, 0.3333, 0.0707], ["N", 0.3333, 0.6667, 0.0707], ["N", 0.3333, 0.1667, 0.0707], ["N", 0.5, 0.5, 0.0707], ["N", 0.6667, 0.8333, 0.0707], ["N", 0.5, 0.0, 0.0707], ["N", 0.6667, 0.3333, 0.0707], ["N", 0.8333, 0.6667, 0.0707], ["N", 0.8333, 0.1667, 0.0707], ["Ga", 0.0, 0.5, 0.1134], ["Ga", 0.1667, 0.8333, 0.1134], ["Ga", 0.0, 0.0, 0.1134], ["Ga", 0.1667, 0.3333, 0.1134], ["Ga", 0.3333, 0.6667, 0.1134], ["Ga", 0.3333, 0.1667, 0.1134], ["Ga", 0.5, 0.5, 0.1134], ["Ga", 0.6667, 0.8333, 0.1134], ["Ga", 0.5, 0.0, 0.1134], ["Ga", 0.6667, 0.3333, 0.1134], ["Ga", 0.8333, 0.6667, 0.1134], ["Ga", 0.8333, 0.1667, 0.1134], ["N", 0.1667, 0.6667, 0.1274], ["N", 0.3333, 1.0, 0.1274], ["N", 0.1667, 0.1667, 0.1274], ["N", 0.3333, 0.5, 0.1274], ["N", 0.5, 0.8333, 0.1274], ["N", 0.5, 0.3333, 0.1274], ["N", 0.6667, 0.6667, 0.1274], ["N", 0.8333, 1.0, 0.1274], ["N", 0.6667, 0.1667, 0.1274], ["N", 0.8333, 0.5, 0.1274], ["N", 0.0, 0.8333, 0.1274], ["N", 1.0, 0.3333, 0.1274], ["Ga", 0.1667, 0.6667, 0.1702], ["Ga", 0.3333, 1.0, 0.1702], ["Ga", 0.1667, 0.1667, 0.1702], ["Ga", 0.3333, 0.5, 0.1702], ["Ga", 0.5, 0.8333, 0.1702], ["Ga", 0.5, 0.3333, 0.1702], ["Ga", 0.6667, 0.6667, 0.1702], ["Ga", 0.8333, 1.0, 0.1702], ["Ga", 0.6667, 0.1667, 0.1702], ["Ga", 0.8333, 0.5, 0.1702], ["Ga", 0.0, 0.8333, 0.1702], ["Ga", 1.0, 0.3333, 0.1702], ["N", 0.0, 0.5, 0.1841], ["N", 0.1667, 0.8333, 0.1841], ["N", 0.0, 0.0, 0.1841], ["N", 0.1667, 0.3333, 0.1841], ["N", 0.3333, 0.6667, 0.1841], ["N", 0.3333, 0.1667, 0.1841], ["N", 0.5, 0.5, 0.1841], ["N", 0.6667, 0.8333, 0.1841], ["N", 0.5, 0.0, 0.1841], ["N", 0.6667, 0.3333, 0.1841], ["N", 0.8333, 0.6667, 0.1841], ["N", 0.8333, 0.1667, 0.1841], ["Ga", 0.0, 0.5, 0.2269], ["Ga", 0.1667, 0.8333, 0.2269], ["Ga", 0.0, 0.0, 0.2269], ["Ga", 0.1667, 0.3333, 0.2269], ["Ga", 0.3333, 0.6667, 0.2269], ["Ga", 0.3333, 0.1667, 0.2269], ["Ga", 0.5, 0.5, 0.2269], ["Ga", 0.6667, 0.8333, 0.2269], ["Ga", 0.5, 0.0, 0.2269], ["Ga", 0.6667, 0.3333, 0.2269], ["Ga", 0.8333, 0.6667, 0.2269], ["Ga", 0.8333, 0.1667, 0.2269], ["N", 0.1667, 0.6667, 0.2409], ["N", 0.3333, 1.0, 0.2409], ["N", 0.1667, 0.1667, 0.2409], ["N", 0.3333, 0.5, 0.2409], ["N", 0.5, 0.8333, 0.2409], ["N", 0.5, 0.3333, 0.2409], ["N", 0.6667, 0.6667, 0.2409], ["N", 0.8333, 1.0, 0.2409], ["N", 0.6667, 0.1667, 0.2409], ["N", 0.8333, 0.5, 0.2409], ["N", 0.0, 0.8333, 0.2409], ["N", 1.0, 0.3333, 0.2409], ["H", 0.3333, 1.0, 0.2631], ["H", 0.1667, 0.1667, 0.2631], ["H", 0.3333, 0.5, 0.2631], ["H", 0.5, 0.8333, 0.2631], ["H", 0.6667, 0.6667, 0.2631], ["H", 0.6667, 0.1667, 0.2631], ["H", 0.8333, 0.5, 0.2631], ["H", 0.0, 0.8333, 0.2631], ["H", 1.0, 0.3333, 0.2631], ["Si", 0.643, 0.6637, 0.9467], ["Hf", 0.034, 0.8652, 0.795], ["O", 0.6756, 0.5401, 0.7574], ["O", 0.0181, 0.6581, 0.7049], ["O", 0.8057, 0.6985, 0.9571], ["O", 0.5016, 0.9359, 0.8495], ["O", 0.5288, 0.0086, 0.7923], ["O", 0.0435, 0.1388, 0.7555], ["O", 0.1489, 0.0038, 0.9124], ["O", 0.6488, 0.4619, 0.8153], ["Si", 0.4278, 0.7814, 0.8647], ["Si", 0.5563, 0.1623, 0.9437], ["O", 0.7383, 0.556, 0.8725], ["O", 0.7911, 0.0975, 0.9629], ["O", 0.1922, 0.4419, 0.7512], ["O", 0.0359, 0.5536, 0.7599], ["N", 0.9882, 0.2981, 0.7903], ["O", 0.1175, 0.8175, 0.9603], ["N", 0.8364, 0.1186, 0.6537], ["Si", 0.8699, 0.28, 0.8159], ["O", 0.1844, 0.5344, 0.6997], ["Hf", 0.3368, 0.4966, 0.8208], ["O", 0.1191, 0.7704, 0.8157], ["O", 0.9841, 0.0353, 0.806], ["O", 0.1981, 0.9913, 0.6999], ["O", 0.3331, 0.258, 0.7541], ["Si", 0.294, 0.9409, 0.7185], ["O", 0.901, 0.9926, 0.699], ["O", 0.9015, 0.7936, 0.8378], ["Si", 0.5918, 0.9188, 0.7762], ["Si", 0.9185, 0.1042, 0.9443], ["O", 0.8005, 0.448, 0.6872], ["O", 0.0355, 0.5388, 0.6546], ["O", 0.5749, 0.1922, 0.8349], ["O", 0.0181, 0.0472, 0.8701], ["O", 0.2224, 0.5011, 0.9666], ["Hf", 0.4083, 0.3769, 0.7211], ["O", 0.2207, 0.4094, 0.8646], ["N", 0.3298, 0.6915, 0.6533], ["O", 0.5031, 0.2336, 0.7845], ["Si", 0.4202, 0.3364, 0.9405], ["O", 0.487, 0.5446, 0.7933], ["O", 0.7621, 0.8455, 0.6491], ["O", 0.3081, 0.1484, 0.6517], ["O", 0.6269, 0.4204, 0.6438], ["Si", 0.0696, 0.1942, 0.7889], ["N", 0.6124, 0.7893, 0.9583], ["O", 0.2211, 0.0221, 0.7843], ["Si", 0.5593, 0.738, 0.7258], ["O", 0.4447, 0.6654, 0.847], ["O", 0.1919, 0.9401, 0.8597], ["O", 0.6458, 0.2146, 0.6628], ["Si", 0.6448, 0.3549, 0.6744], ["O", 0.9744, 0.2935, 0.7165], ["O", 0.7741, 0.3313, 0.799], ["O", 0.4176, 0.1824, 0.9452], ["O", 0.314, 0.3567, 0.9171], ["Si", 0.44, 0.8255, 0.6752], ["Si", 0.5847, 0.054, 0.8261], ["Hf", 0.1031, 0.5053, 0.8699], ["O", 0.5504, 0.962, 0.6539], ["O", 0.6272, 0.6454, 0.9114], ["Hf", 0.7847, 0.8985, 0.8198], ["O", 0.8961, 0.8056, 0.8948], ["O", 0.5287, 0.3328, 0.6974], ["O", 0.8934, 0.6712, 0.6536], ["Si", 0.315, 0.3538, 0.8819], ["O", 0.7513, 0.0198, 0.7661], ["O", 0.2127, 0.8086, 0.7402], ["Si", 0.6945, 0.1027, 0.6722], ["O", 0.4683, 0.5728, 0.7265], ["O", 0.7597, 0.1111, 0.8255], ["O", 0.5309, 0.5015, 0.9599], ["O", 0.9877, 0.0155, 0.9614], ["O", 0.4882, 0.8148, 0.8981], ["O", 0.1741, 0.4063, 0.6491], ["Si", 0.8789, 0.7005, 0.8664], ["Si", 0.1624, 0.0468, 0.8785], ["O", 0.7443, 0.8858, 0.8622], ["Si", 0.1016, 0.4663, 0.7762], ["Hf", 0.8738, 0.0984, 0.7305], ["Si", 0.6412, 0.5676, 0.7916], ["O", 0.9436, 0.3728, 0.845], ["N", 0.9614, 0.7578, 0.7543], ["Si", 0.622, 0.3064, 0.8085], ["O", 0.723, 0.7776, 0.7319], ["N", 0.8317, 0.0055, 0.9152], ["Si", 0.876, 0.9901, 0.6649], ["O", 0.208, 0.5502, 0.8031], ["O", 0.4709, 0.4591, 0.8688], ["Si", 0.5999, 0.5099, 0.892], ["O", 0.5411, 0.7874, 0.6936], ["O", 0.9731, 0.4677, 0.9599], ["N", 0.7751, 0.7428, 0.7908], ["O", 0.611, 0.1196, 0.9151], ["Si", 0.9359, 0.5866, 0.6754], ["O", 0.2821, 0.2023, 0.8707], ["O", 0.5078, 0.8137, 0.7495], ["O", 0.7013, 0.0779, 0.7059], ["Si", 0.084, 0.4346, 0.945], ["Si", 0.1811, 0.0061, 0.665], ["Si", 0.1403, 0.3901, 0.7179], ["Si", 0.052, 0.6847, 0.7398], ["Si", 0.791, 0.7113, 0.7542], ["O", 0.0337, 0.0139, 0.6522], ["Si", 0.1563, 0.7843, 0.8501], ["O", 0.2279, 0.3236, 0.7038], ["O", 0.2152, 0.2931, 0.806], ["O", 0.0061, 0.6653, 0.8672], ["Si", 0.868, 0.9441, 0.8854], ["O", 0.1724, 0.8701, 0.6504], ["O", 0.5544, 0.3856, 0.9151], ["Hf", 0.6132, 0.9426, 0.9282], ["O", 0.1, 0.4838, 0.9113], ["O", 0.5991, 0.8357, 0.8045], ["N", 0.25, 0.7149, 0.8626], ["O", 0.0406, 0.2666, 0.9436], ["Hf", 0.0034, 0.8646, 0.9382], ["O", 0.5044, 0.0052, 0.9604], ["O", 0.3742, 0.8965, 0.6953], ["O", 0.672, 0.2927, 0.962], ["Si", 0.1877, 0.5413, 0.6648], ["O", 0.3957, 0.0679, 0.7396], ["O", 0.3074, 0.2905, 0.9701], ["Si", 0.3587, 0.1381, 0.7672]]}, "structure_after_r2scan": {"lattice_angstrom": [[9.567, 5.524, 0.0], [-9.567, 5.524, 0.0], [0.0, 0.0, 45.788]], "sites_fractional": [["Ga", 0.0048, 0.5045, 0.6124], ["Ga", 0.1699, 0.8368, 0.6128], ["Ga", 0.0072, 0.0039, 0.61], ["Ga", 0.1741, 0.3481, 0.6135], ["Ga", 0.3452, 0.676, 0.6136], ["Ga", 0.3328, 0.1663, 0.6126], ["Ga", 0.516, 0.496, 0.613], ["Ga", 0.6818, 0.8383, 0.6127], ["Ga", 0.5071, 0.9999, 0.6114], ["Ga", 0.6649, 0.3289, 0.6118], ["Ga", 0.8401, 0.6707, 0.6152], ["Ga", 0.8405, 0.167, 0.6116], ["N", 0.1716, 0.6699, 0.5989], ["N", 0.3405, 0.0016, 0.5989], ["N", 0.1707, 0.1771, 0.5988], ["N", 0.3501, 0.5079, 0.6002], ["N", 0.5124, 0.8369, 0.5988], ["N", 0.4992, 0.3253, 0.5973], ["N", 0.6746, 0.6676, 0.5994], ["N", 0.8426, 0.0039, 0.5966], ["N", 0.6717, 0.1668, 0.5982], ["N", 0.8342, 0.4986, 0.6003], ["N", 0.0033, 0.8355, 0.5979], ["N", 0.0034, 0.3385, 0.5985], ["Ga", 0.1673, 0.6674, 0.5563], ["Ga", 0.3342, 0.0003, 0.5562], ["Ga", 0.1672, 0.1688, 0.5561], ["Ga", 0.3362, 0.5013, 0.5569], ["Ga", 0.5017, 0.8334, 0.5561], ["Ga", 0.4993, 0.332, 0.5554], ["Ga", 0.668, 0.6669, 0.5566], ["Ga", 0.8343, 0.0004, 0.5551], ["Ga", 0.6673, 0.1666, 0.5558], ["Ga", 0.8336, 0.5003, 0.5567], ["Ga", 0.9998, 0.833, 0.5559], ["Ga", 0.0004, 0.3339, 0.5561], ["N", 0.0, 0.5, 0.5421], ["N", 0.1667, 0.8333, 0.5421], ["N", 0.0, 0.0, 0.5421], ["N", 0.1667, 0.3333, 0.5421], ["N", 0.3333, 0.6667, 0.5421], ["N", 0.3333, 0.1667, 0.5421], ["N", 0.5, 0.5, 0.5421], ["N", 0.6667, 0.8333, 0.5421], ["N", 0.5, 0.0, 0.5421], ["N", 0.6667, 0.3333, 0.5421], ["N", 0.8333, 0.6667, 0.5421], ["N", 0.8333, 0.1667, 0.5421], ["Ga", 0.0, 0.5, 0.4993], ["Ga", 0.1667, 0.8333, 0.4993], ["Ga", 0.0, 0.0, 0.4993], ["Ga", 0.1667, 0.3333, 0.4993], ["Ga", 0.3333, 0.6667, 0.4993], ["Ga", 0.3333, 0.1667, 0.4993], ["Ga", 0.5, 0.5, 0.4993], ["Ga", 0.6667, 0.8333, 0.4993], ["Ga", 0.5, 0.0, 0.4993], ["Ga", 0.6667, 0.3333, 0.4993], ["Ga", 0.8333, 0.6667, 0.4993], ["Ga", 0.8333, 0.1667, 0.4993], ["N", 0.1667, 0.6667, 0.4853], ["N", 0.3333, 1.0, 0.4853], ["N", 0.1667, 0.1667, 0.4853], ["N", 0.3333, 0.5, 0.4853], ["N", 0.5, 0.8333, 0.4853], ["N", 0.5, 0.3333, 0.4853], ["N", 0.6667, 0.6667, 0.4853], ["N", 0.8333, 1.0, 0.4853], ["N", 0.6667, 0.1667, 0.4853], ["N", 0.8333, 0.5, 0.4853], ["N", 0.0, 0.8333, 0.4853], ["N", 1.0, 0.3333, 0.4853], ["Ga", 0.1667, 0.6667, 0.4426], ["Ga", 0.3333, 1.0, 0.4426], ["Ga", 0.1667, 0.1667, 0.4426], ["Ga", 0.3333, 0.5, 0.4426], ["Ga", 0.5, 0.8333, 0.4426], ["Ga", 0.5, 0.3333, 0.4426], ["Ga", 0.6667, 0.6667, 0.4426], ["Ga", 0.8333, 1.0, 0.4426], ["Ga", 0.6667, 0.1667, 0.4426], ["Ga", 0.8333, 0.5, 0.4426], ["Ga", 0.0, 0.8333, 0.4426], ["Ga", 1.0, 0.3333, 0.4426], ["N", 0.0, 0.5, 0.4286], ["N", 0.1667, 0.8333, 0.4286], ["N", 0.0, 0.0, 0.4286], ["N", 0.1667, 0.3333, 0.4286], ["N", 0.3333, 0.6667, 0.4286], ["N", 0.3333, 0.1667, 0.4286], ["N", 0.5, 0.5, 0.4286], ["N", 0.6667, 0.8333, 0.4286], ["N", 0.5, 0.0, 0.4286], ["N", 0.6667, 0.3333, 0.4286], ["N", 0.8333, 0.6667, 0.4286], ["N", 0.8333, 0.1667, 0.4286], ["Ga", 0.0, 0.5, 0.3859], ["Ga", 0.1667, 0.8333, 0.3859], ["Ga", 0.0, 0.0, 0.3859], ["Ga", 0.1667, 0.3333, 0.3859], ["Ga", 0.3333, 0.6667, 0.3859], ["Ga", 0.3333, 0.1667, 0.3859], ["Ga", 0.5, 0.5, 0.3859], ["Ga", 0.6667, 0.8333, 0.3859], ["Ga", 0.5, 0.0, 0.3859], ["Ga", 0.6667, 0.3333, 0.3859], ["Ga", 0.8333, 0.6667, 0.3859], ["Ga", 0.8333, 0.1667, 0.3859], ["N", 0.1667, 0.6667, 0.3719], ["N", 0.3333, 1.0, 0.3719], ["N", 0.1667, 0.1667, 0.3719], ["N", 0.3333, 0.5, 0.3719], ["N", 0.5, 0.8333, 0.3719], ["N", 0.5, 0.3333, 0.3719], ["N", 0.6667, 0.6667, 0.3719], ["N", 0.8333, 1.0, 0.3719], ["N", 0.6667, 0.1667, 0.3719], ["N", 0.8333, 0.5, 0.3719], ["N", 0.0, 0.8333, 0.3719], ["N", 1.0, 0.3333, 0.3719], ["H", 0.3333, 1.0, 0.3496], ["H", 0.1667, 0.1667, 0.3496], ["H", 0.3333, 0.5, 0.3496], ["H", 0.5, 0.8333, 0.3496], ["H", 0.6667, 0.6667, 0.3496], ["H", 0.6667, 0.1667, 0.3496], ["H", 0.8333, 0.5, 0.3496], ["H", 0.0, 0.8333, 0.3496], ["H", 1.0, 0.3333, 0.3496], ["Ga", 0.9921, 0.4958, 0.9997], ["Ga", 0.1594, 0.8334, 0.9994], ["Ga", 0.9918, 0.003, 0.0043], ["Ga", 0.1824, 0.3413, 0.996], ["Ga", 0.318, 0.6497, 0.9993], ["Ga", 0.3272, 0.1776, 0.9986], ["Ga", 0.4977, 0.4958, 0.0019], ["Ga", 0.6527, 0.8299, 0.9989], ["Ga", 0.4929, 0.9981, 0.001], ["Ga", 0.6653, 0.3292, 0.0006], ["Ga", 0.8262, 0.6688, 0.9999], ["Ga", 0.8248, 0.1626, 0.0022], ["N", 0.1603, 0.6663, 0.013], ["N", 0.3258, 0.0047, 0.012], ["N", 0.1589, 0.1667, 0.0152], ["N", 0.3366, 0.4999, 0.0157], ["N", 0.4838, 0.8261, 0.0133], ["N", 0.5004, 0.3312, 0.0145], ["N", 0.6619, 0.6666, 0.0143], ["N", 0.8206, 0.9926, 0.0154], ["N", 0.6608, 0.1622, 0.0159], ["N", 0.8287, 0.5025, 0.0132], ["N", 0.9926, 0.8332, 0.0141], ["N", 0.0007, 0.3299, 0.0125], ["Ga", 0.1664, 0.6668, 0.0561], ["Ga", 0.3322, 0.0014, 0.0557], ["Ga", 0.1667, 0.1681, 0.057], ["Ga", 0.3333, 0.4996, 0.0573], ["Ga", 0.4977, 0.8319, 0.0561], ["Ga", 0.5001, 0.3328, 0.0568], ["Ga", 0.6663, 0.6671, 0.0567], ["Ga", 0.8309, 0.9986, 0.0574], ["Ga", 0.6661, 0.1662, 0.0575], ["Ga", 0.8328, 0.5006, 0.0563], ["Ga", 0.9989, 0.8327, 0.0569], ["Ga", 0.0015, 0.3327, 0.0556], ["N", 0.0, 0.5, 0.0707], ["N", 0.1667, 0.8333, 0.0707], ["N", 0.0, 0.0, 0.0707], ["N", 0.1667, 0.3333, 0.0707], ["N", 0.3333, 0.6667, 0.0707], ["N", 0.3333, 0.1667, 0.0707], ["N", 0.5, 0.5, 0.0707], ["N", 0.6667, 0.8333, 0.0707], ["N", 0.5, 0.0, 0.0707], ["N", 0.6667, 0.3333, 0.0707], ["N", 0.8333, 0.6667, 0.0707], ["N", 0.8333, 0.1667, 0.0707], ["Ga", 0.0, 0.5, 0.1134], ["Ga", 0.1667, 0.8333, 0.1134], ["Ga", 0.0, 0.0, 0.1134], ["Ga", 0.1667, 0.3333, 0.1134], ["Ga", 0.3333, 0.6667, 0.1134], ["Ga", 0.3333, 0.1667, 0.1134], ["Ga", 0.5, 0.5, 0.1134], ["Ga", 0.6667, 0.8333, 0.1134], ["Ga", 0.5, 0.0, 0.1134], ["Ga", 0.6667, 0.3333, 0.1134], ["Ga", 0.8333, 0.6667, 0.1134], ["Ga", 0.8333, 0.1667, 0.1134], ["N", 0.1667, 0.6667, 0.1274], ["N", 0.3333, 1.0, 0.1274], ["N", 0.1667, 0.1667, 0.1274], ["N", 0.3333, 0.5, 0.1274], ["N", 0.5, 0.8333, 0.1274], ["N", 0.5, 0.3333, 0.1274], ["N", 0.6667, 0.6667, 0.1274], ["N", 0.8333, 1.0, 0.1274], ["N", 0.6667, 0.1667, 0.1274], ["N", 0.8333, 0.5, 0.1274], ["N", 0.0, 0.8333, 0.1274], ["N", 1.0, 0.3333, 0.1274], ["Ga", 0.1667, 0.6667, 0.1702], ["Ga", 0.3333, 1.0, 0.1702], ["Ga", 0.1667, 0.1667, 0.1702], ["Ga", 0.3333, 0.5, 0.1702], ["Ga", 0.5, 0.8333, 0.1702], ["Ga", 0.5, 0.3333, 0.1702], ["Ga", 0.6667, 0.6667, 0.1702], ["Ga", 0.8333, 1.0, 0.1702], ["Ga", 0.6667, 0.1667, 0.1702], ["Ga", 0.8333, 0.5, 0.1702], ["Ga", 0.0, 0.8333, 0.1702], ["Ga", 1.0, 0.3333, 0.1702], ["N", 0.0, 0.5, 0.1841], ["N", 0.1667, 0.8333, 0.1841], ["N", 0.0, 0.0, 0.1841], ["N", 0.1667, 0.3333, 0.1841], ["N", 0.3333, 0.6667, 0.1841], ["N", 0.3333, 0.1667, 0.1841], ["N", 0.5, 0.5, 0.1841], ["N", 0.6667, 0.8333, 0.1841], ["N", 0.5, 0.0, 0.1841], ["N", 0.6667, 0.3333, 0.1841], ["N", 0.8333, 0.6667, 0.1841], ["N", 0.8333, 0.1667, 0.1841], ["Ga", 0.0, 0.5, 0.2269], ["Ga", 0.1667, 0.8333, 0.2269], ["Ga", 0.0, 0.0, 0.2269], ["Ga", 0.1667, 0.3333, 0.2269], ["Ga", 0.3333, 0.6667, 0.2269], ["Ga", 0.3333, 0.1667, 0.2269], ["Ga", 0.5, 0.5, 0.2269], ["Ga", 0.6667, 0.8333, 0.2269], ["Ga", 0.5, 0.0, 0.2269], ["Ga", 0.6667, 0.3333, 0.2269], ["Ga", 0.8333, 0.6667, 0.2269], ["Ga", 0.8333, 0.1667, 0.2269], ["N", 0.1667, 0.6667, 0.2409], ["N", 0.3333, 1.0, 0.2409], ["N", 0.1667, 0.1667, 0.2409], ["N", 0.3333, 0.5, 0.2409], ["N", 0.5, 0.8333, 0.2409], ["N", 0.5, 0.3333, 0.2409], ["N", 0.6667, 0.6667, 0.2409], ["N", 0.8333, 1.0, 0.2409], ["N", 0.6667, 0.1667, 0.2409], ["N", 0.8333, 0.5, 0.2409], ["N", 0.0, 0.8333, 0.2409], ["N", 1.0, 0.3333, 0.2409], ["H", 0.3333, 1.0, 0.2631], ["H", 0.1667, 0.1667, 0.2631], ["H", 0.3333, 0.5, 0.2631], ["H", 0.5, 0.8333, 0.2631], ["H", 0.6667, 0.6667, 0.2631], ["H", 0.6667, 0.1667, 0.2631], ["H", 0.8333, 0.5, 0.2631], ["H", 0.0, 0.8333, 0.2631], ["H", 1.0, 0.3333, 0.2631], ["Si", 0.6419, 0.6708, 0.947], ["Hf", 0.023, 0.8752, 0.7957], ["O", 0.6621, 0.5524, 0.7575], ["O", 0.0036, 0.6643, 0.7057], ["O", 0.8046, 0.7071, 0.9575], ["O", 0.4988, 0.9479, 0.851], ["O", 0.5072, 0.0156, 0.7942], ["O", 0.0224, 0.1555, 0.7547], ["O", 0.1445, 0.0184, 0.9128], ["O", 0.6289, 0.4713, 0.8163], ["Si", 0.424, 0.7908, 0.865], ["Si", 0.5547, 0.1675, 0.9437], ["O", 0.736, 0.5641, 0.8729], ["O", 0.7909, 0.1055, 0.9633], ["O", 0.1854, 0.4622, 0.7524], ["O", 0.0247, 0.5693, 0.7611], ["N", 0.973, 0.3128, 0.7902], ["O", 0.116, 0.8293, 0.9603], ["N", 0.8279, 0.1354, 0.6521], ["Si", 0.8575, 0.2942, 0.8166], ["O", 0.1903, 0.5601, 0.7003], ["Hf", 0.3241, 0.5066, 0.8204], ["O", 0.1146, 0.7856, 0.816], ["O", 0.9661, 0.0463, 0.8052], ["O", 0.1822, 0.0012, 0.7004], ["O", 0.3238, 0.2766, 0.755], ["Si", 0.2813, 0.9552, 0.719], ["O", 0.8794, 0.0139, 0.6993], ["O", 0.8962, 0.8043, 0.8384], ["Si", 0.5764, 0.9381, 0.7755], ["Si", 0.9188, 0.113, 0.9449], ["O", 0.7833, 0.4634, 0.6856], ["O", 0.03, 0.5513, 0.6558], ["O", 0.5609, 0.2025, 0.8363], ["O", 0.0137, 0.0564, 0.8699], ["O", 0.2247, 0.5122, 0.9664], ["Hf", 0.4044, 0.3938, 0.7218], ["O", 0.2179, 0.4237, 0.865], ["N", 0.3291, 0.7138, 0.6538], ["O", 0.4876, 0.2433, 0.786], ["Si", 0.4183, 0.344, 0.9405], ["O", 0.4732, 0.5565, 0.7925], ["O", 0.7475, 0.8591, 0.6502], ["O", 0.2989, 0.1574, 0.652], ["O", 0.6025, 0.463, 0.6459], ["Si", 0.0522, 0.2069, 0.7883], ["N", 0.6099, 0.7956, 0.9587], ["O", 0.2054, 0.037, 0.7847], ["Si", 0.5499, 0.7565, 0.7263], ["O", 0.4421, 0.6784, 0.846], ["O", 0.1889, 0.9513, 0.8605], ["O", 0.6445, 0.2539, 0.6544], ["Si", 0.6275, 0.3815, 0.6725], ["O", 0.9733, 0.3261, 0.7159], ["O", 0.7606, 0.3477, 0.801], ["O", 0.4175, 0.1903, 0.9456], ["O", 0.3124, 0.3674, 0.9174], ["Si", 0.4368, 0.8505, 0.6758], ["Si", 0.5732, 0.0658, 0.8272], ["Hf", 0.0958, 0.5158, 0.8703], ["O", 0.5413, 0.9891, 0.6538], ["O", 0.6261, 0.6531, 0.9118], ["Hf", 0.7748, 0.9071, 0.8209], ["O", 0.8934, 0.8143, 0.895], ["O", 0.5127, 0.3345, 0.6972], ["O", 0.8903, 0.6861, 0.6534], ["Si", 0.3119, 0.3671, 0.8821], ["O", 0.7222, 0.0527, 0.7616], ["O", 0.2007, 0.8211, 0.7402], ["Si", 0.6888, 0.135, 0.6685], ["O", 0.4626, 0.5909, 0.7239], ["O", 0.7481, 0.1251, 0.8256], ["O", 0.5307, 0.5081, 0.9601], ["O", 0.9866, 0.0235, 0.9621], ["O", 0.4846, 0.8193, 0.8986], ["O", 0.1742, 0.4293, 0.6488], ["Si", 0.8755, 0.7095, 0.8665], ["Si", 0.1593, 0.0592, 0.8787], ["O", 0.7382, 0.8954, 0.8635], ["Si", 0.0897, 0.4812, 0.777], ["Hf", 0.859, 0.131, 0.7291], ["Si", 0.6268, 0.5773, 0.792], ["O", 0.935, 0.3831, 0.846], ["N", 0.9494, 0.7709, 0.7547], ["Si", 0.6062, 0.317, 0.81], ["O", 0.7121, 0.7959, 0.734], ["N", 0.8325, 0.0139, 0.9159], ["Si", 0.8623, 0.0051, 0.6649], ["O", 0.1938, 0.5618, 0.8047], ["O", 0.4681, 0.4718, 0.8694], ["Si", 0.597, 0.5181, 0.8921], ["O", 0.5423, 0.8215, 0.6949], ["O", 0.9737, 0.4756, 0.9604], ["N", 0.7635, 0.7499, 0.7921], ["O", 0.6091, 0.1242, 0.9152], ["Si", 0.9273, 0.5986, 0.6755], ["O", 0.2778, 0.2154, 0.8707], ["O", 0.4894, 0.8216, 0.7505], ["O", 0.6952, 0.1306, 0.7026], ["Si", 0.0852, 0.444, 0.9452], ["Si", 0.1701, 0.016, 0.6654], ["Si", 0.1396, 0.4148, 0.7186], ["Si", 0.0395, 0.6976, 0.7404], ["Si", 0.7789, 0.7246, 0.7551], ["O", 0.0213, 0.0228, 0.6531], ["Si", 0.1543, 0.7964, 0.8502], ["O", 0.2238, 0.3431, 0.705], ["O", 0.1978, 0.3038, 0.8058], ["O", 0.0033, 0.6755, 0.8672], ["Si", 0.8657, 0.9527, 0.8857], ["O", 0.1645, 0.8815, 0.6507], ["O", 0.5513, 0.3923, 0.9149], ["Hf", 0.6118, 0.9479, 0.9282], ["O", 0.0977, 0.4917, 0.9115], ["O", 0.6012, 0.8601, 0.8026], ["N", 0.2461, 0.7259, 0.8634], ["O", 0.0417, 0.2755, 0.9448], ["Hf", 0.0013, 0.8747, 0.9382], ["O", 0.5033, 0.0106, 0.9606], ["O", 0.3656, 0.9163, 0.6957], ["O", 0.6707, 0.2976, 0.9621], ["Si", 0.1873, 0.5625, 0.6655], ["O", 0.3807, 0.082, 0.7404], ["O", 0.3067, 0.2973, 0.9702], ["Si", 0.3444, 0.153, 0.7679]]}, "definitions": "The barrier for holes is the channel's valence edge less the insulator's, and that for electrons is the insulator's conduction edge less the channel's. By our own rule, the glass's valence edge passes over one filled level for every 20 anions, which in oxides usually puts it 0.2 to 0.7 eV under the highest, and with nitrogen can put it further. Its conduction edge passes over up to as many empty levels that are spread over fewer than ten atoms.", "run_times": ["r²SCAN and HSE06 on the channel's crystal (4 atoms): 11 s on 16 vCPUs (Intel Xeon).", "melt, quench and vibrations of the glass with PET-MAD, 6 runs (116 atoms): 3,209 to 3,481 s each on 4 vCPUs (AMD EPYC).", "r²SCAN relaxation of the glass in the DFT code, 6 runs (116 atoms): 228 to 942 s each on 16 vCPUs (AMD EPYC, Intel Xeon).", "levels of the glass in the DFT code, once with HSE06 and twice with dielectric-dependent PBE0, 6 runs (116 atoms): 462 to 1,252 s each on 16 vCPUs (AMD EPYC, Intel Xeon).", "melt and quench of the insulator on the channel with PET-MAD, 10 runs (293 atoms): 1,314 to 7,135 s each on 16 vCPUs (AMD EPYC, Intel Xeon).", "r²SCAN relaxation of the stack in the DFT code, 10 runs (383 atoms): 347 to 635 s each on 16 vCPUs (AMD EPYC, Intel Xeon)."]}